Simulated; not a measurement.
{"formula": "C6H8Cu2I2N2", "space_group": "P-1", "property": "spin–orbit splittings at the band edges", "method": {"name": "r²SCAN with spin–orbit coupling", "program": "dft", "known_error": "In our tests on 11 semiconductors with no atom heavier than tellurium, r²SCAN's split-off energies were typically 5% under the measured ones (in Carrier and Wei, arXiv:cond-mat/0403409), while its gaps are usually too narrow, and its spin splittings have had only one test against measurement (Sakano et al., arXiv:1205.3005)."}, "notes": ["The bands, and so the gap, were made self-consistent with spin–orbit coupling, with no atom moved.", "The crystal has an inversion, which with time reversal keeps every level twofold, so no band's spins are split.", "Coordinates of k are in the reciprocal axes of the conventional cell.", "The remaining notes are on the crystal's structure and ground state.", "Another structure of this formula may hold other molecules, as an isomer does, and then isn't a form of the same compound.", "r²SCAN binds monovalent Cu in halides too weakly against divalent Cu and the metal, by 0.3 to 0.5 eV for each Cu atom in our tests against measurement. So it makes the real CuCl, CuBr and CuI unstable, and halides with less Cu too stable.", "r²SCAN+rVV10 puts Cu's and Ag's filled d levels too high, so such a compound's gap is typically 0.6 to 1.1 eV too narrow, and can close."], "caution": "The crystal's structure or ground state is in some doubt; see the notes after the results.", "values": {"r²SCAN_gap_without_the_coupling_eV": 1.82, "r²SCAN_gap_with_the_coupling_eV": 1.77, "valence_top_at": "Γ", "conduction_bottom_at": "near k = (0.38, 0.37, 0)", "valence_spin_splitting_meV": 0, "valence_spin_splitting_coefficient_α_eV_Å": 0, "conduction_spin_splitting_meV": 0, "conduction_spin_splitting_coefficient_α_eV_Å": 0}, "structure": {"cell": {"a": 7.36, "b": 7.482, "c": 9.715, "alpha": 97.41, "beta": 107.79, "gamma": 97.7}, "sites": [["N", "2i", 0.1279, 0.3323, 0.3112], ["N", "2i", 0.3568, 0.9414, 0.1733], ["H", "2i", 0.0553, 0.5346, 0.8306], ["H", "2i", 0.0353, 0.3073, 0.369], ["H", "2i", 0.0933, 0.9997, 0.7751], ["H", "2i", 0.1251, 0.386, 0.1066], ["H", "2i", 0.1976, 0.6806, 0.1199], ["H", "2i", 0.1962, 0.2224, 0.3107], ["H", "2i", 0.3387, 0.2541, 0.953], ["H", "2i", 0.5042, 0.2064, 0.2065], ["Cu", "2i", 0.3438, 0.5554, 0.435], ["Cu", "2i", 0.4917, 0.8998, 0.3788], ["C", "2i", 0.0195, 0.3491, 0.1615], ["C", "2i", 0.1256, 0.8169, 0.933], ["C", "2i", 0.1656, 0.9815, 0.8865], ["C", "2i", 0.2246, 0.8053, 0.0776], ["C", "2i", 0.302, 0.1245, 0.9857], ["C", "2i", 0.3951, 0.0992, 0.1269], ["I", "2i", 0.2008, 0.849, 0.4813], ["I", "2i", 0.3871, 0.4119, 0.686]], "relaxed_in": "r²SCAN+rVV10", "starting_structure": "a measured one from the Crystallography Open Database"}, "ground_state": {"method": "r²SCAN+rVV10", "program": "dft", "energy_above_hull_meV_per_atom": 194, "magnetic_order": "none"}, "notes_on_the_results": {"notes": ["Without the coupling, neither edge is a threefold level that lies clear of the other bands, so no split-off energy is given.", "The remaining notes are on the crystal's structure and ground state.", "Its volume ends 7% smaller than in the measured structure from which it began. The calculation leaves out thermal and zero-point expansion.", "Another structure of this formula, a measured one (COD 7217320) in space group Pcca, lies 11 meV per atom below the crystal."]}, "run_times": {"this_property": ["r²SCAN single point, 2 runs (40 atoms): 6 s (18 k-points) and 17 s (80 k-points) on 16 vCPUs (AMD EPYC).", "r²SCAN single point with band energies, 2 runs (40 atoms, 18 k-points): 21 s (bands at 69 k-points) and 25 s (bands at 108 k-points) on 16 vCPUs (AMD EPYC).", "r²SCAN+SOC single point with band energies (40 atoms, 18 k-points, with a search for the band edges over many further k-points): 30 s on 16 vCPUs (AMD EPYC).", "Together these used 26 vCPU-minutes."]}}